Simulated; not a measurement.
{"material": "amorphous SiO₂/largely crystalline HfO₂ with an oxide layer of 75% Pb and 25% Th", "family": "dipole layers between amorphous silica and largely crystalline hafnia", "design": {"dopant": "Pb", "codopant": "Th", "share": 25}, "added_cations_1e14_per_cm2": {"Pb": 5.44, "Th": 1.81}, "method": "Learned potentials made this structure. NEP89 quenched the two films, and PET-MAD relaxed them, and then, with every mass set to 25 u, melted the middle of the stack at 5000 K, held it at 3200 K for 4.5 ps, cooled it to 1400 K in 9 ps and then to 100 K, and relaxed it. r²SCAN at 500 eV (PAW, Γ point, dipole correction) then relaxed it for up to 12 steps, towards 0.12 eV/Å. Atoms tagged 0 stayed where the potentials put them, and those tagged 2 moved as one body. The undoped stacks' and crystalline oxides' values were calculated beforehand in the DFT code, with the same PAW files. A threshold shift is the vacuum step of a blank, which is the same stack with a layer of HfO₂, less this stack's.", "check_against_measurements": "This method missed its check: for six elements, differences between mean shifts were 0.32 V off, where 0.25 was allowed and predicting no change gives 0.44. That supports a large change's direction, and not its size. The other quantities are unchecked. No measured shift was compared for Pb. No measured shift was compared for Th.", "limits": "There is no silicon channel, gate metal or fixed charge, and the layer was put at the interface by hand. The potentials have no explicit long-range electrostatics. PET-MAD's energies favour large dipoles more than r²SCAN's do, so it probably exaggerates differences between layers. The slab's free faces can set its gap. The melt's height is fixed by an assumed volume for each oxide, which the added thickness mostly repeats.", "note": "This is one small glass. Its step scatters from glass to glass by 0.6 to 1.2 V, depending on the layer, so only the mean of many is a prediction. A state's shares are as the DFT code divides it among the atoms, and another division would give other shares.", "zero_of_the_shifts": "The blank only adds HfO₂ to HfO₂, which should shift nothing, yet its vacuum step lies 0.26 ± 0.05 V from that of the stack with no layer, for an unknown cause. So the zero of these shifts is unsure by about that much, and those from the blank were mostly more negative than the measured ones.", "threshold_shift_of_all_cells_V": {"mean": -0.705, "standard_error": 0.078, "cells": 128, "mean_from_the_stack_with_no_layer": -0.44}, "r2SCAN": {"vacuum_step_hafnia_less_silica_eV": -0.079, "slab_gap_eV": 3.361, "highest_filled_state_shares": {"O": 0.87, "Si": 0.0, "Hf": 0.03, "Pb": 0.09, "Th": 0.0}, "lowest_empty_state_shares": {"O": 0.42, "Si": 0.09, "Hf": 0.03, "Pb": 0.46, "Th": 0.0}, "threshold_shift_V": -1.506, "largest_force_left_eV_per_angstrom": 0.102, "dopants": {"Pb": {"effective_coordination_number": 3.51, "oxygen_bond_angstrom": 2.329, "share_of_its_oxygens_on_Si": 0.4, "share_of_its_oxygens_on_Hf": 0.6}, "Th": {"effective_coordination_number": 5.89, "oxygen_bond_angstrom": 2.362, "share_of_its_oxygens_on_Si": 0.07, "share_of_its_oxygens_on_Hf": 0.86}}, "Si_O_Si_bridges": 44, "oxygens_on_one_Si": 8, "O_O_bonds": 0}, "structure_from_the_learned_potentials": {"cell_angstrom": [10.5, 10.5, 30.0], "elements": "O O Si O O O O Si O O O Si O O O Si O Si Si O O O O O O O Si O Si Si O O O Si O O Si O Si O Si O O O O Si O O Si O Si O O O O Si O O Si O O Si Si O O Si Si O Si Si O O O Hf O Hf O Hf Hf Hf Hf Hf O O O O O Hf O O O O O O O Hf O Hf O Hf O Hf O O Hf O Hf O Hf O O O Hf O O O O Hf O O O O O Hf O Hf Hf O O O Hf O Hf O O O O Hf O Hf O O O O O O O Pb O O Pb Th Pb Pb Pb O O O Th O Pb O", "tags": "011101100111100111110100110110010101000001100110000011000111101100001101111222121222221211121211222122211122121111222122121211211211111122222121111111111111111111", "positions_angstrom": [[8.967, 6.445, 8.427], [0.006, 9.713, 13.185], [2.257, 1.992, 14.26], [5.184, 6.33, 10.226], [9.405, 0.626, 8.313], [7.866, 4.914, 13.847], [7.715, 7.375, 14.532], [9.169, 3.607, 6.558], [5.308, 5.463, 5.599], [6.086, 3.032, 13.742], [6.786, 0.002, 10.386], [6.721, 9.114, 11.255], [4.365, 4.468, 12.165], [7.286, 8.563, 8.191], [1.901, 3.538, 7.84], [1.115, 10.429, 12.3], [9.271, 1.537, 10.526], [2.034, 4.28, 9.261], [9.823, 0.137, 9.802], [3.078, 9.289, 9.944], [4.008, 9.13, 7.68], [3.601, 4.698, 9.328], [6.119, 5.39, 8.032], [0.86, 5.498, 9.1], [5.129, 8.986, 11.59], [8.065, 2.967, 12.146], [3.455, 10.267, 8.675], [9.079, 4.398, 10.392], [3.524, 8.75, 11.419], [6.698, 5.622, 6.48], [3.082, 10.198, 5.518], [0.686, 0.024, 10.701], [2.336, 0.606, 7.851], [8.317, 2.857, 10.564], [7.866, 4.524, 6.133], [1.339, 1.488, 12.913], [9.377, 0.523, 6.686], [7.292, 7.122, 6.124], [1.704, 3.716, 6.237], [3.676, 7.601, 5.384], [1.979, 0.696, 6.257], [3.412, 7.133, 11.839], [5.892, 5.683, 15.485], [3.804, 6.419, 7.564], [4.608, 0.813, 9.198], [4.823, 2.964, 12.718], [5.146, 1.965, 11.478], [8.884, 2.026, 6.234], [8.414, 7.812, 9.101], [9.402, 3.874, 8.143], [4.685, 5.792, 8.755], [0.396, 0.261, 6.109], [1.666, 3.427, 10.551], [2.014, 1.0, 15.464], [2.661, 4.949, 5.675], [9.754, 5.168, 9.048], [0.123, 4.007, 5.876], [3.732, 2.184, 13.606], [7.7, 3.292, 13.695], [5.842, 6.435, 12.874], [7.51, 7.814, 10.521], [7.172, 8.71, 6.557], [6.775, 6.075, 14.211], [6.937, 2.504, 9.731], [8.358, 9.813, 6.188], [4.127, 9.036, 6.063], [3.829, 6.07, 5.981], [2.122, 2.226, 5.681], [4.688, 6.05, 11.781], [5.836, 1.321, 10.164], [5.762, 9.239, 5.891], [9.515, 8.969, 9.603], [3.249, 5.854, 16.62], [7.363, 3.156, 19.183], [0.336, 3.425, 17.169], [3.812, 9.473, 23.081], [0.31, 5.592, 24.561], [2.059, 1.637, 24.184], [3.398, 2.843, 19.411], [7.307, 4.229, 23.091], [5.579, 5.612, 20.47], [2.06, 6.889, 24.189], [9.05, 5.64, 22.609], [7.312, 8.037, 24.616], [9.048, 0.389, 22.598], [0.31, 8.035, 24.612], [8.147, 10.216, 15.835], [0.31, 4.226, 23.086], [7.048, 7.049, 20.48], [3.965, 9.608, 21.012], [0.414, 10.037, 17.482], [5.563, 8.359, 22.8], [4.311, 6.662, 19.294], [2.059, 5.638, 22.606], [7.496, 2.288, 17.367], [10.485, 8.647, 18.944], [7.307, 2.784, 24.613], [7.309, 9.475, 23.081], [9.056, 3.113, 22.797], [5.115, 6.091, 17.309], [9.059, 8.359, 22.797], [0.309, 9.474, 23.082], [7.304, 0.342, 24.555], [0.169, 4.65, 20.879], [7.077, 8.565, 19.046], [8.706, 9.847, 18.864], [9.055, 1.638, 24.183], [5.558, 3.112, 22.8], [2.3, 0.118, 20.381], [5.561, 5.641, 22.607], [1.996, 8.732, 19.445], [0.749, 6.817, 18.125], [8.941, 6.032, 20.477], [7.321, 4.474, 20.94], [3.811, 0.339, 24.554], [2.061, 3.11, 22.794], [0.31, 2.782, 24.606], [8.835, 0.495, 20.519], [5.557, 0.39, 22.596], [3.81, 8.034, 24.611], [6.168, 7.747, 17.437], [2.06, 8.36, 22.797], [1.484, 2.084, 19.931], [5.561, 6.888, 24.194], [3.773, 1.636, 20.975], [2.234, 4.173, 16.631], [5.558, 1.635, 24.184], [3.909, 4.422, 20.848], [6.086, 4.829, 18.604], [0.302, 0.342, 24.554], [5.464, 0.614, 20.505], [5.883, 10.171, 18.754], [0.247, 3.462, 19.232], [7.242, 9.692, 20.966], [8.785, 7.348, 18.682], [5.418, 2.32, 19.134], [7.306, 5.592, 24.571], [9.058, 6.89, 24.193], [3.806, 2.782, 24.613], [3.81, 4.226, 23.088], [2.057, 0.387, 22.601], [0.206, 10.05, 20.747], [3.81, 5.592, 24.563], [2.085, 4.445, 18.825], [1.812, 3.519, 14.663], [9.297, 2.036, 19.237], [7.244, 1.761, 20.699], [9.464, 5.952, 17.026], [2.563, 9.63, 12.397], [3.199, 0.714, 18.618], [9.312, 7.917, 12.79], [2.085, 6.453, 20.072], [6.522, 9.25, 14.824], [2.54, 9.804, 16.928], [0.494, 3.702, 12.333], [10.499, 7.299, 20.661], [8.951, 4.666, 18.894], [7.546, 9.31, 12.626], [9.373, 1.242, 16.536], [3.648, 3.059, 17.281], [5.402, 1.284, 17.084], [8.655, 2.504, 14.687]]}, "structure_after_r2SCAN": {"cell_angstrom": [10.5, 10.5, 30.0], "elements": "O O Si O O O O Si O O O Si O O O Si O Si Si O O O O O O O Si O Si Si O O O Si O O Si O Si O Si O O O O Si O O Si O Si O O O O Si O O Si O O Si Si O O Si Si O Si Si O O O Hf O Hf O Hf Hf Hf Hf Hf O O O O O Hf O O O O O O O Hf O Hf O Hf O Hf O O Hf O Hf O Hf O O O Hf O O O O Hf O O O O O Hf O Hf Hf O O O Hf O Hf O O O O Hf O Hf O O O O O O O Pb O O Pb Th Pb Pb Pb O O O Th O Pb O", "tags": "011101100111100111110100110110010101000001100110000011000111101100001101111222121222221211121211222122211122121111222122121211211211111122222121111111111111111111", "positions_angstrom": [[8.967, 6.445, 8.427], [-0.065, 9.628, 13.09], [2.189, 2.013, 14.098], [5.166, 6.405, 10.171], [9.405, 0.626, 8.313], [7.712, 4.959, 13.811], [7.505, 7.419, 14.559], [9.169, 3.607, 6.558], [5.308, 5.463, 5.599], [5.95, 3.062, 13.712], [6.806, 0.01, 10.348], [6.688, 9.119, 11.215], [4.358, 4.526, 12.05], [7.286, 8.563, 8.191], [1.901, 3.538, 7.84], [1.052, 10.374, 12.255], [9.238, 1.583, 10.532], [2.029, 4.271, 9.277], [9.778, 0.153, 9.809], [3.01, 9.299, 9.908], [4.008, 9.13, 7.68], [3.598, 4.702, 9.319], [6.119, 5.39, 8.032], [0.86, 5.498, 9.1], [5.082, 9.022, 11.49], [7.791, 3.077, 11.993], [3.455, 10.267, 8.675], [9.021, 4.423, 10.351], [3.48, 8.766, 11.375], [6.698, 5.622, 6.48], [3.082, 10.198, 5.518], [0.654, 0.034, 10.66], [2.336, 0.606, 7.851], [8.246, 2.891, 10.477], [7.866, 4.524, 6.133], [1.23, 1.427, 12.84], [9.377, 0.523, 6.686], [7.292, 7.122, 6.124], [1.704, 3.716, 6.237], [3.676, 7.601, 5.384], [1.979, 0.696, 6.257], [3.36, 7.155, 11.764], [5.582, 5.724, 15.292], [3.804, 6.419, 7.564], [4.608, 0.813, 9.198], [4.77, 3.024, 12.593], [5.183, 2.025, 11.388], [8.884, 2.026, 6.234], [8.414, 7.812, 9.101], [9.402, 3.874, 8.143], [4.685, 5.792, 8.755], [0.396, 0.261, 6.109], [1.651, 3.426, 10.558], [2.2, 1.038, 15.313], [2.661, 4.949, 5.675], [9.754, 5.168, 9.048], [0.123, 4.007, 5.876], [3.601, 2.274, 13.37], [7.547, 3.347, 13.573], [5.811, 6.529, 12.749], [7.487, 7.809, 10.499], [7.172, 8.71, 6.557], [6.608, 6.122, 14.141], [6.94, 2.477, 9.562], [8.358, 9.813, 6.188], [4.127, 9.036, 6.063], [3.829, 6.07, 5.981], [2.122, 2.226, 5.681], [4.648, 6.104, 11.706], [5.86, 1.328, 10.106], [5.762, 9.239, 5.891], [9.487, 8.984, 9.6], [2.773, 6.122, 16.115], [6.817, 3.44, 18.78], [-0.134, 3.716, 16.776], [3.269, 9.787, 22.67], [-0.233, 5.906, 24.15], [1.516, 1.95, 23.773], [2.906, 3.161, 19.07], [6.764, 4.543, 22.68], [5.063, 5.929, 20.075], [1.517, 7.202, 23.778], [8.507, 5.953, 22.198], [6.769, 8.351, 24.205], [8.505, 0.702, 22.187], [-0.233, 8.348, 24.2], [7.519, 10.37, 15.709], [-0.234, 4.54, 22.675], [6.522, 7.355, 20.015], [3.438, 9.91, 20.612], [-0.009, 10.22, 17.065], [5.02, 8.672, 22.389], [3.781, 6.942, 18.877], [1.516, 5.952, 22.194], [6.978, 2.575, 16.983], [9.973, 8.932, 18.566], [6.764, 3.098, 24.202], [6.766, 9.789, 22.67], [8.513, 3.426, 22.386], [4.582, 6.334, 16.941], [8.516, 8.672, 22.386], [-0.234, 9.788, 22.671], [6.761, 0.656, 24.144], [-0.358, 4.953, 20.464], [6.587, 8.874, 18.593], [8.219, 10.184, 18.434], [8.512, 1.952, 23.772], [5.015, 3.426, 22.388], [1.764, 0.433, 20.008], [5.018, 5.955, 22.196], [1.475, 9.016, 19.116], [0.289, 7.118, 17.785], [8.403, 6.32, 20.064], [6.792, 4.785, 20.533], [3.268, 0.653, 24.143], [1.518, 3.423, 22.383], [-0.233, 3.096, 24.195], [8.293, 0.794, 20.136], [5.014, 0.703, 22.184], [3.267, 8.347, 24.2], [5.632, 8.015, 16.986], [1.517, 8.673, 22.386], [0.979, 2.377, 19.492], [5.018, 7.202, 23.783], [3.246, 1.946, 20.615], [1.773, 4.439, 16.285], [5.015, 1.949, 23.773], [3.375, 4.746, 20.459], [5.543, 5.093, 18.241], [-0.241, 0.655, 24.143], [4.914, 0.888, 20.079], [5.378, 10.446, 18.322], [-0.261, 3.762, 18.82], [6.723, 9.973, 20.528], [8.285, 7.651, 18.228], [4.89, 2.591, 18.751], [6.764, 5.906, 24.16], [8.516, 7.203, 23.782], [3.264, 3.095, 24.202], [3.267, 4.539, 22.677], [1.514, 0.7, 22.19], [-0.333, 10.362, 20.342], [3.267, 5.905, 24.152], [1.58, 4.754, 18.437], [1.594, 3.517, 14.396], [8.801, 2.323, 18.855], [6.712, 2.048, 20.288], [9.055, 6.204, 16.614], [2.522, 9.627, 12.364], [2.744, 0.942, 18.287], [9.135, 7.886, 12.828], [1.548, 6.733, 19.739], [6.048, 9.212, 14.736], [2.218, 9.791, 16.778], [0.315, 3.579, 12.293], [9.94, 7.601, 20.276], [8.428, 4.955, 18.479], [7.456, 9.31, 12.602], [8.837, 1.345, 16.412], [3.209, 3.397, 16.955], [4.859, 1.582, 16.632], [8.58, 2.512, 14.427]]}, "run_times": ["melt and quench of 2 cells with the learned potential PET-MAD, 64 runs (162 atoms): 2,107 to 6,017 s each on 4 vCPUs (AMD EPYC, Intel Xeon).", "r²SCAN relaxation, 128 runs (162 atoms): 150 to 1,161 s each on 16 vCPUs (AMD EPYC, Intel Xeon).", "HSE06 single point, 4 runs (162 atoms): 513 to 1,019 s each on 16 vCPUs (AMD EPYC, Intel Xeon)."]}